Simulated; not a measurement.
{"formula": "Ag2TaV2S6", "space_group": "P-1", "property": "band gap", "method": {"name": "HSE06, without phonons or spin–orbit coupling, but for the values that name the coupling", "program": "dft", "known_error": "In our tests on 44 magnetic insulators of 3d metals, HSE06 missed the measured gap, mostly an edge of absorption, by 0.7 eV on average, and was usually too wide."}, "notes": ["Whether the gap is direct is judged in the zone of the magnetic cell, which is twice as large as the crystal's primitive cell and folds its bands.", "HSE06 can open a false gap in a magnetic chalcogenide, pnictide or intermetallic compound of V, Cr, Fe, Co or Ni that is really a metal, or make a real gap far too wide: in one of our tests three times the measured one.", "That is with the moments along c, and is only an estimate, since a magnet's band edges may be other states in the two methods.", "The remaining notes are on the crystal's structure and ground state.", "r²SCAN can choose the wrong magnetic order, or give one to a crystal that really has none."], "values": {"band_gap_eV": 1.1, "gap_type": "indirect", "least_direct_gap_eV": 1.22, "band_gap_with_spin_orbit_eV": 1.09}, "structure": {"cell": {"a": 5.975, "b": 6.003, "c": 7.287, "alpha": 82.07, "beta": 73.96, "gamma": 60.51}, "sites": [["Ag", "2i", 0.2433, 0.2422, 0.4637], ["Ta", "1a", 0, 0, 0], ["V", "2i", 0.3465, 0.3487, 0.9979], ["S", "2i", 0.0738, 0.3343, 0.8022], ["S", "2i", 0.2682, 0.9982, 0.1976], ["S", "2i", 0.3977, 0.6714, 0.7885]], "relaxed_in": "r²SCAN", "starting_structure": "a calculated one from the Alexandria database"}, "ground_state": {"method": "r²SCAN", "program": "dft", "energy_above_hull_meV_per_atom": 33, "band_gap_eV": 0.41, "band_gap_with_spin_orbit_eV": 0.4, "magnetic_order": "antiferromagnetic"}, "notes_on_the_results": {"notes": ["The gap with spin–orbit coupling is HSE06's, less the 0.01 eV that the coupling takes from the gap in r²SCAN on this structure.", "The remaining notes are on the crystal's structure and ground state.", "The crystal's relaxation began in space group C2/m with 11 atoms in the primitive cell, and didn't keep that symmetry."]}, "run_times": {"this_property": ["HSE06 single point with band energies (22 atoms, 18 k-points, bands at 8 k-points, spin-polarised): 71 s on 16 vCPUs (AMD EPYC)."]}}